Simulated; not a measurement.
{"formula": "Sc3BiAsO", "space_group": "P2_1/m", "property": "optical response and colour of a metal", "method": {"name": "r²SCAN", "program": "dft", "known_error": "In our tests on 21 metals, its reflectance near 633 nm missed the measured one by 4 percentage points in the median, but by 19 to 28 in copper, TiN and AuAl₂, and in an earlier test by 38 in VN."}, "notes": ["The spectrum is that of independent particles, without local fields or spin–orbit coupling. The free electrons' damping isn't calculated, but taken as 0.1 eV. The transitions between bands are smeared by 0.1 eV, and their lifetimes, which would smooth peaks and dips, are left out.", "A reflectance is a flat surface's at normal incidence, and the colour is that of its mirror reflection in daylight. They and ε are means over polarisations. The film is free-standing and has that mean ε, and the sunlight is AM1.5G. The sphere is far smaller than the wavelength, and a value for a range is a mean over photon energy.", "The lowest plasmon is taken as the first energy at which ε₁ rises through zero with an ε₂ under 2, or under 5 if that zero is sharp. The strongest peak of energy loss can lie far higher. Over 8 eV ε₁ often grazes zero, so the plasmon can be many eV wide, and another zero could have counted. Its energy hasn't been tested against measurement."], "structure": {"cell": {"a": 8.311, "b": 3.884, "c": 8.339, "beta": 101.19}, "sites": [["Sc", "2e", 0.0804, 0.25, 0.3527], ["Sc", "2e", 0.3471, 0.25, 0.9882], ["Sc", "2e", 0.6258, 0.25, 0.3396], ["Bi", "2e", 0.6704, 0.25, 0.7158], ["As", "2e", 0.1483, 0.25, 0.6794], ["O", "2e", 0.5914, 0.25, 0.0857]], "relaxed_in": "r²SCAN", "starting_structure": "a calculated one from the Alexandria database"}, "values": {"unscreened_plasma_energy_of_free_electrons_eV": 2.05, "least_unscreened_plasma_energy_over_polarisations_eV": 1.45, "polarisation_of_plasmon_and_onset": "in the direction in which the crystal conducts best", "lowest_plasmon_eV": 14.84, "interband_onset_eV": null, "reflectance_percent": {"450 nm": 39, "550 nm": 39, "633 nm": 37, "650 nm": 37}, "permittivity_at_633_nm": {"ε1": 11, "ε2": 9.2}, "interband_ε2": {"0.5 eV": 22, "0.75 eV": 13, "1 eV": 7.1, "1.25 eV": 5.3, "1.5 eV": 5.9, "2 eV": 9.6, "3 eV": 11, "5 eV": 7.6}, "colour_CIELAB": {"L*": 69, "a*": -1, "b*": -1, "C*": 1}, "sunlight_absorbed_by_an_opaque_piece_percent": 63, "daylight_through_a_10_nm_film_percent": 35, "width_of_hyperbolic_range_eV": 0.0, "absorption_of_a_small_sphere_in_water_um2_per_um3": {"400 to 700 nm": 12, "700 to 1350 nm": 6.3}, "mean_interband_ε2_from_800_to_2500_nm": 9.4}, "ground_state": {"method": "r²SCAN", "program": "dft", "energy_above_hull_meV_per_atom": 98, "magnetic_order": "none"}, "notes_on_the_results": {"notes": ["The free electrons' plasma energy is 2.05 eV (2.4 along b, 2.2 perpendicular to the bc plane and 1.5 along c). The plasmon is given for light polarised in the direction in which the crystal conducts best. That polarisation's ε₁ first rises through zero at 1.14 eV, but with an ε₂ of 6.5 that is too damped to count as a plasmon. The lowest zero that is sharp, or has little loss, is the plasmon at 14.84 eV.", "Up to 8 eV, the mean ε₂ of the transitions between bands has a local peak of 12 at 2.6 eV. For light polarised in the direction in which the crystal conducts best, the ε₂ of the transitions between bands is already over 1 at 0.3 eV, the lowest energy that is looked at, so no onset is given. A clear window, in which it stays under 1 just above the plasmon, is looked for only where the plasmon lies under 5 eV.", "At 633 nm, depending on the polarisation, the reflectance runs from 35 to 39%, a contrast of 4 points.", "Between 0.5 and 5 eV, a small sphere of it in water absorbs with its most prominent peak at 1.09 eV, where its cross-section for each volume is 8.7 μm² per μm³ and ε is −1.1 + 7.3i for the polarisation that absorbs most. By 5 eV that cross-section has risen further, to 59. The sphere's plasmon needs ε₁ near −3.5 and a small ε₂.", "From 4.10 eV to 5.14 eV, ε₁ is negative for one polarisation and positive for another, and that is the widest of several such stretches. But to count as hyperbolic it has to be larger in size than ε₂ in both, and no such range is 0.05 eV wide. Within that stretch it comes nearest at 4.64 eV, where ε is −1.2 + 8.0i at 8° from a and 1.3 + 8.8i nearly perpendicular to the ab plane."]}, "run_times": {"this_property": ["r²SCAN single point with independent-particle optics (12 atoms, 224 k-points, 112-point k-mesh for the optics, 175 bands, k·p interpolation between the k-points): 67 s on 16 vCPUs (Intel Xeon)."]}}